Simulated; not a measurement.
{"formula": "Cd2ScTaO6", "space_group": "P2_1/c", "property": "orbital make-up of the electronic states", "method": {"name": "r²SCAN, with Löwdin's projections of the states", "program": "our DFT code", "known_error": "In our tests on 61 crystals, our DFT code and VASP agreed within 0.05 eV on a centre and 1 point on a share nine times in ten, but another choice of orbitals often changes a share by 10 to 60% of itself, and typically moves a centre by 0.1 eV, or by 0.3 for an early metal's d and 0.7 for a metal's p."}, "notes": ["Our DFT code projects the states on free atoms' orbitals, made orthogonal by Löwdin's method, and our own script averages over energy, so counts and shares are approximate.", "A shell's centre is the mean energy of the middle 80% of its filled states, over all its element's atoms, and its marks are the means around their 10% and 90% points. Its count includes its share of the bonds, so a formally empty shell has one too.", "What a shell has below the lowest energy that is counted, as in the 2s bands of N, O and F, is left out, so its count can be short.", "In our tests against measurement (in arXiv:1505.05245 and arXiv:2007.11150), r²SCAN put the d states of Zn and Cd 1.6 to 3.2 eV too high.", "Energies are from the valence-band top, and states are counted down to −12 eV, or −17 for Cd 4d. A shell may have gaps between its marks, so its centre is a mean and needn't be a level. Weight in a distant band can pull a mark far out, and the centre too.", "The shares of the highest filled and the lowest empty state are means over any states that are degenerate with them. Those within 0.3 eV can differ, since a flatter band nearby can outweigh that state.", "The d shell of Sc is wide enough to take in part of the neighbours' states, so its weight in the filled states can be too high.", "These states are calculated without spin–orbit coupling, which would split Ta 5d.", "The remaining notes are on the crystal's structure and ground state.", "In a wide-gap oxide of Ti, V, Nb, Ta, Mo or W, the gap in r²SCAN is typically 0 to 15% below the measured edge of absorption, by our tests."], "caution": "Some of these results are doubtful; see the notes after them.", "structure": {"cell": {"a": 5.437, "b": 5.593, "c": 9.556, "beta": 124.58}, "sites": [["Cd", "4e", 0.2604, 0.0453, 0.7499], ["Sc", "2a", 0, 0, 0], ["Ta", "2d", 0.5, 0, 0.5], ["O", "4e", 0.1523, 0.0434, 0.2577], ["O", "4e", 0.2543, 0.6898, 0.0533], ["O", "4e", 0.3741, 0.2037, 0.0587]], "relaxed_in": "r²SCAN", "starting_structure": "a calculated one from the Alexandria database"}, "values": {"filled_shells": {"Cd 4d": {"electrons_per_atom": 10.0, "centre_eV": -6.34, "lower_mark_eV": -6.6, "upper_mark_eV": -4.9}, "Sc 3d": {"electrons_per_atom": 1.2, "centre_eV": -2.63, "lower_mark_eV": -4.6, "upper_mark_eV": -0.7}, "Ta 5d": {"electrons_per_atom": 2.4, "centre_eV": -3.52, "lower_mark_eV": -5.1, "upper_mark_eV": -1.7}, "O 2p": {"electrons_per_atom": 5.1, "centre_eV": -1.95, "lower_mark_eV": -4.4, "upper_mark_eV": -0.3}}, "shares_within_0.3_eV_of_the_valence_band_top_percent": {"O 2p": 92, "Cd 4d": 5, "Sc 3d": 1, "the rest": 2}, "shares_within_0.3_eV_of_the_conduction_band_bottom_percent": {"O 2p": 12, "Ta 5d": 3, "Sc 3d": 2, "the rest": 83}, "shares_of_the_highest_filled_state_percent": {"O 2p": 92, "Cd 4d": 5, "Sc 3d": 1, "the rest": 1}, "shares_of_the_lowest_empty_state_percent": {"O 2p": 9, "Ta 5d": 2, "Sc 3d": 1, "the rest": 87}}, "ground_state": {"method": "r²SCAN", "program": "our DFT code", "energy_above_hull_meV_per_atom": 0, "magnetic_order": "none"}, "notes_on_the_results": {"notes": ["The rest of the states lies in shells that aren't named, such as most elements' outer s, or in no orbital, as between the atoms. At the conduction-band bottom it is so large that the named shells are a poor description. Most metals' empty p shells aren't projected on, so their neighbours' counts and shares take in part of that weight."]}, "run_times": {"this_property": ["Our DFT code, r²SCAN single point with density of states (20 atoms, 100 k-points, 700-point k-mesh for the density of states): 37 s on 16 vCPUs (AMD EPYC)."]}}